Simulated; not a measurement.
{"material": "amorphous Ti₀.₇Nb₀.₃O₁.₈₄N₀.₂ on GaN", "family": "amorphous insulators on GaN and silicon carbide", "design": {"channel": "GaN", "host": "Ti", "guest": "Nb", "share": 0.3, "nitrogen": 0.1}, "what": "one periodic stack of amorphous Ti₀.₇Nb₀.₃O₁.₈₄N₀.₂ and GaN(0001), with two interfaces", "formula": "Ga120Nb11Ti26H18N129O75", "method": "Quenched from the melt with the learned potential PET-MAD, and partly relaxed in r²SCAN with the channel's inner planes held. The barriers use this stack's line-up, HSE06 edges for the channel, and dielectric-dependent PBE0 edges for the vibrating glass. The channel is two mirrored halves, whose backs are capped with hydrogen and face each other across a gap.", "check_against_measurements": {"summary": "Barriers for holes were compared with 18 photoemission values from three groups, mostly of simple oxides on GaN. A change of insulator within one group's values was 0.63 eV off, against 1.03 eV for predicting no change, but among the metal oxides alone it was hardly better than predicting no change. Barriers for electrons failed the same check (1.6 eV off, no better than no change), and oxynitrides, the interface's own dipole and the other properties are unchecked.", "properties": {"barrier for holes": {"bar": "missed, with an error in a change of 0.63 eV, where 0.5 was allowed and predicting no change gives 1.03", "least_change_taken_as_resolved": "0.65 eV"}}, "failed": {"barrier for electrons": "an error in a change of 1.63 eV, against a bar of 0.50 and 1.60 for predicting no change"}}, "known_limit": "Against 12 measured cases on GaN and SiC, ten of this method's conduction edges were within about 0.8 eV, as often high as low. MgO's was about 3 eV too low, and that of an oxide of Al and Ti 1.5 eV too high. So a change in the barrier for electrons between insulators was no better than predicting none.", "caveats": ["By our own rule, a cell is partly crystallised if its cations' strongest Bragg peak is over half a perfect crystal's. Glassy ones have 0.15 to 0.4 of it, and some lie between.", "The hybrid's gaps of these glasses can miss those of real films by about 2 eV either way. Silica's is 9.9 eV against a measured 8.9 (Afanas'ev and Stesmans, 2000), and MgO's barriers on GaN are 2.3 eV for holes and 0.1 for electrons, against a measured 1.2 and 2.8 (Supardan and colleagues, 2019)."], "against_photoemission": "This very pair wasn't compared. In the check's TiO₂ on GaN, the insulator's conduction edge over the channel's valence edge is 0.53 eV above one group's measured value, and the barrier for holes is 0.34 eV above one group's measured value. Nitrogen moves the valence edge, and this design may miss by another amount.", "quench_ps": 13.8, "partly_crystallised": false, "strongest_bragg_peak_of_the_cations": 0.27, "barriers_ev": {"electrons": 0.513, "holes": 0.432}, "r2scan_gap_at_one_k_point_ev": 1.777, "largest_force_left_ev_angstrom": 0.164, "structure_from_learned_potential": {"lattice_angstrom": [[9.567, 5.524, 0.0], [-9.567, 5.524, 0.0], [0.0, 0.0, 48.14]], "sites_fractional": [["Ga", 0.9939, 0.5005, 0.5834], ["Ga", 0.1604, 0.8311, 0.5819], ["Ga", 0.9918, 0.9954, 0.582], ["Ga", 0.1613, 0.3311, 0.5828], ["Ga", 0.3241, 0.6632, 0.5831], ["Ga", 0.3275, 0.1631, 0.582], ["Ga", 0.4925, 0.4976, 0.5838], ["Ga", 0.6616, 0.8294, 0.5825], ["Ga", 0.4959, 0.0013, 0.5825], ["Ga", 0.664, 0.3338, 0.584], ["Ga", 0.8259, 0.6641, 0.5829], ["Ga", 0.8253, 0.1621, 0.5813], ["N", 0.1601, 0.6653, 0.5688], ["N", 0.3274, 0.9978, 0.5688], ["N", 0.1599, 0.1626, 0.5694], ["N", 0.3277, 0.4989, 0.5694], ["N", 0.4941, 0.8318, 0.5707], ["N", 0.4956, 0.3315, 0.5702], ["N", 0.6592, 0.662, 0.5693], ["N", 0.8269, 0.996, 0.5683], ["N", 0.6608, 0.1675, 0.5693], ["N", 0.8283, 0.4994, 0.5693], ["N", 0.9934, 0.8292, 0.5692], ["N", 0.9945, 0.3323, 0.5706], ["Ga", 0.1657, 0.6664, 0.5288], ["Ga", 0.3325, 0.9997, 0.5286], ["Ga", 0.1657, 0.166, 0.5289], ["Ga", 0.3331, 0.5001, 0.5291], ["Ga", 0.4992, 0.833, 0.5294], ["Ga", 0.5001, 0.3335, 0.5294], ["Ga", 0.6659, 0.6659, 0.529], ["Ga", 0.8326, 0.9991, 0.5284], ["Ga", 0.6657, 0.1673, 0.5289], ["Ga", 0.8329, 0.5001, 0.5291], ["Ga", 0.999, 0.8324, 0.5289], ["Ga", 0.9997, 0.3337, 0.5293], ["N", 0.0, 0.5, 0.5156], ["N", 0.1667, 0.8333, 0.5156], ["N", 0.0, 0.0, 0.5156], ["N", 0.1667, 0.3333, 0.5156], ["N", 0.3333, 0.6667, 0.5156], ["N", 0.3333, 0.1667, 0.5156], ["N", 0.5, 0.5, 0.5156], ["N", 0.6667, 0.8333, 0.5156], ["N", 0.5, 0.0, 0.5156], ["N", 0.6667, 0.3333, 0.5156], ["N", 0.8333, 0.6667, 0.5156], ["N", 0.8333, 0.1667, 0.5156], ["Ga", 0.0, 0.5, 0.4749], ["Ga", 0.1667, 0.8333, 0.4749], ["Ga", 0.0, 0.0, 0.4749], ["Ga", 0.1667, 0.3333, 0.4749], ["Ga", 0.3333, 0.6667, 0.4749], ["Ga", 0.3333, 0.1667, 0.4749], ["Ga", 0.5, 0.5, 0.4749], ["Ga", 0.6667, 0.8333, 0.4749], ["Ga", 0.5, 0.0, 0.4749], ["Ga", 0.6667, 0.3333, 0.4749], ["Ga", 0.8333, 0.6667, 0.4749], ["Ga", 0.8333, 0.1667, 0.4749], ["N", 0.1667, 0.6667, 0.4616], ["N", 0.3333, 1.0, 0.4616], ["N", 0.1667, 0.1667, 0.4616], ["N", 0.3333, 0.5, 0.4616], ["N", 0.5, 0.8333, 0.4616], ["N", 0.5, 0.3333, 0.4616], ["N", 0.6667, 0.6667, 0.4616], ["N", 0.8333, 1.0, 0.4616], ["N", 0.6667, 0.1667, 0.4616], ["N", 0.8333, 0.5, 0.4616], ["N", 0.0, 0.8333, 0.4616], ["N", 1.0, 0.3333, 0.4616], ["Ga", 0.1667, 0.6667, 0.421], ["Ga", 0.3333, 1.0, 0.421], ["Ga", 0.1667, 0.1667, 0.421], ["Ga", 0.3333, 0.5, 0.421], ["Ga", 0.5, 0.8333, 0.421], ["Ga", 0.5, 0.3333, 0.421], ["Ga", 0.6667, 0.6667, 0.421], ["Ga", 0.8333, 1.0, 0.421], ["Ga", 0.6667, 0.1667, 0.421], ["Ga", 0.8333, 0.5, 0.421], ["Ga", 0.0, 0.8333, 0.421], ["Ga", 1.0, 0.3333, 0.421], ["N", 0.0, 0.5, 0.4077], ["N", 0.1667, 0.8333, 0.4077], ["N", 0.0, 0.0, 0.4077], ["N", 0.1667, 0.3333, 0.4077], ["N", 0.3333, 0.6667, 0.4077], ["N", 0.3333, 0.1667, 0.4077], ["N", 0.5, 0.5, 0.4077], ["N", 0.6667, 0.8333, 0.4077], ["N", 0.5, 0.0, 0.4077], ["N", 0.6667, 0.3333, 0.4077], ["N", 0.8333, 0.6667, 0.4077], ["N", 0.8333, 0.1667, 0.4077], ["Ga", 0.0, 0.5, 0.367], ["Ga", 0.1667, 0.8333, 0.367], ["Ga", 0.0, 0.0, 0.367], ["Ga", 0.1667, 0.3333, 0.367], ["Ga", 0.3333, 0.6667, 0.367], ["Ga", 0.3333, 0.1667, 0.367], ["Ga", 0.5, 0.5, 0.367], ["Ga", 0.6667, 0.8333, 0.367], ["Ga", 0.5, 0.0, 0.367], ["Ga", 0.6667, 0.3333, 0.367], ["Ga", 0.8333, 0.6667, 0.367], ["Ga", 0.8333, 0.1667, 0.367], ["N", 0.1667, 0.6667, 0.3537], ["N", 0.3333, 1.0, 0.3537], ["N", 0.1667, 0.1667, 0.3537], ["N", 0.3333, 0.5, 0.3537], ["N", 0.5, 0.8333, 0.3537], ["N", 0.5, 0.3333, 0.3537], ["N", 0.6667, 0.6667, 0.3537], ["N", 0.8333, 1.0, 0.3537], ["N", 0.6667, 0.1667, 0.3537], ["N", 0.8333, 0.5, 0.3537], ["N", 0.0, 0.8333, 0.3537], ["N", 1.0, 0.3333, 0.3537], ["H", 0.3333, 1.0, 0.3325], ["H", 0.1667, 0.1667, 0.3325], ["H", 0.3333, 0.5, 0.3325], ["H", 0.5, 0.8333, 0.3325], ["H", 0.6667, 0.6667, 0.3325], ["H", 0.6667, 0.1667, 0.3325], ["H", 0.8333, 0.5, 0.3325], ["H", 0.0, 0.8333, 0.3325], ["H", 1.0, 0.3333, 0.3325], ["Ga", 0.998, 0.4996, 0.9992], ["Ga", 0.1642, 0.8324, 0.0014], ["Ga", 0.0013, 0.0031, 0.0012], ["Ga", 0.166, 0.3333, 0.0004], ["Ga", 0.3274, 0.6667, 0.0008], ["Ga", 0.3281, 0.1647, 0.9985], ["Ga", 0.4983, 0.4991, 0.0068], ["Ga", 0.6585, 0.8281, 0.0004], ["Ga", 0.4964, 0.9958, 0.9996], ["Ga", 0.6698, 0.3345, 0.0009], ["Ga", 0.8351, 0.6673, 0.0001], ["Ga", 0.8308, 0.1634, 0.9986], ["N", 0.1618, 0.6641, 0.0144], ["N", 0.3324, 0.0014, 0.0126], ["N", 0.1671, 0.1686, 0.0144], ["N", 0.3325, 0.5017, 0.0138], ["N", 0.4953, 0.8305, 0.0145], ["N", 0.4989, 0.3309, 0.0125], ["N", 0.6666, 0.6655, 0.0136], ["N", 0.8279, 0.9959, 0.0124], ["N", 0.6644, 0.1632, 0.0127], ["N", 0.8342, 0.502, 0.0139], ["N", 0.9984, 0.8357, 0.0137], ["N", 0.997, 0.3309, 0.0124], ["Ga", 0.1657, 0.666, 0.0543], ["Ga", 0.3335, 0.0002, 0.0535], ["Ga", 0.1671, 0.167, 0.0542], ["Ga", 0.3317, 0.5005, 0.0548], ["Ga", 0.4992, 0.8331, 0.0543], ["Ga", 0.4997, 0.331, 0.0543], ["Ga", 0.6686, 0.6683, 0.0547], ["Ga", 0.8327, 0.0, 0.0535], ["Ga", 0.6666, 0.1654, 0.0535], ["Ga", 0.8344, 0.5008, 0.054], ["Ga", 0.0001, 0.8338, 0.0541], ["Ga", 0.9992, 0.3331, 0.0534], ["N", 0.0, 0.5, 0.0672], ["N", 0.1667, 0.8333, 0.0672], ["N", 0.0, 0.0, 0.0672], ["N", 0.1667, 0.3333, 0.0672], ["N", 0.3333, 0.6667, 0.0672], ["N", 0.3333, 0.1667, 0.0672], ["N", 0.5, 0.5, 0.0672], ["N", 0.6667, 0.8333, 0.0672], ["N", 0.5, 0.0, 0.0672], ["N", 0.6667, 0.3333, 0.0672], ["N", 0.8333, 0.6667, 0.0672], ["N", 0.8333, 0.1667, 0.0672], ["Ga", 0.0, 0.5, 0.1079], ["Ga", 0.1667, 0.8333, 0.1079], ["Ga", 0.0, 0.0, 0.1079], ["Ga", 0.1667, 0.3333, 0.1079], ["Ga", 0.3333, 0.6667, 0.1079], ["Ga", 0.3333, 0.1667, 0.1079], ["Ga", 0.5, 0.5, 0.1079], ["Ga", 0.6667, 0.8333, 0.1079], ["Ga", 0.5, 0.0, 0.1079], ["Ga", 0.6667, 0.3333, 0.1079], ["Ga", 0.8333, 0.6667, 0.1079], ["Ga", 0.8333, 0.1667, 0.1079], ["N", 0.1667, 0.6667, 0.1212], ["N", 0.3333, 1.0, 0.1212], ["N", 0.1667, 0.1667, 0.1212], ["N", 0.3333, 0.5, 0.1212], ["N", 0.5, 0.8333, 0.1212], ["N", 0.5, 0.3333, 0.1212], ["N", 0.6667, 0.6667, 0.1212], ["N", 0.8333, 1.0, 0.1212], ["N", 0.6667, 0.1667, 0.1212], ["N", 0.8333, 0.5, 0.1212], ["N", 0.0, 0.8333, 0.1212], ["N", 1.0, 0.3333, 0.1212], ["Ga", 0.1667, 0.6667, 0.1618], ["Ga", 0.3333, 1.0, 0.1618], ["Ga", 0.1667, 0.1667, 0.1618], ["Ga", 0.3333, 0.5, 0.1618], ["Ga", 0.5, 0.8333, 0.1618], ["Ga", 0.5, 0.3333, 0.1618], ["Ga", 0.6667, 0.6667, 0.1618], ["Ga", 0.8333, 1.0, 0.1618], ["Ga", 0.6667, 0.1667, 0.1618], ["Ga", 0.8333, 0.5, 0.1618], ["Ga", 0.0, 0.8333, 0.1618], ["Ga", 1.0, 0.3333, 0.1618], ["N", 0.0, 0.5, 0.1751], ["N", 0.1667, 0.8333, 0.1751], ["N", 0.0, 0.0, 0.1751], ["N", 0.1667, 0.3333, 0.1751], ["N", 0.3333, 0.6667, 0.1751], ["N", 0.3333, 0.1667, 0.1751], ["N", 0.5, 0.5, 0.1751], ["N", 0.6667, 0.8333, 0.1751], ["N", 0.5, 0.0, 0.1751], ["N", 0.6667, 0.3333, 0.1751], ["N", 0.8333, 0.6667, 0.1751], ["N", 0.8333, 0.1667, 0.1751], ["Ga", 0.0, 0.5, 0.2158], ["Ga", 0.1667, 0.8333, 0.2158], ["Ga", 0.0, 0.0, 0.2158], ["Ga", 0.1667, 0.3333, 0.2158], ["Ga", 0.3333, 0.6667, 0.2158], ["Ga", 0.3333, 0.1667, 0.2158], ["Ga", 0.5, 0.5, 0.2158], ["Ga", 0.6667, 0.8333, 0.2158], ["Ga", 0.5, 0.0, 0.2158], ["Ga", 0.6667, 0.3333, 0.2158], ["Ga", 0.8333, 0.6667, 0.2158], ["Ga", 0.8333, 0.1667, 0.2158], ["N", 0.1667, 0.6667, 0.2291], ["N", 0.3333, 1.0, 0.2291], ["N", 0.1667, 0.1667, 0.2291], ["N", 0.3333, 0.5, 0.2291], ["N", 0.5, 0.8333, 0.2291], ["N", 0.5, 0.3333, 0.2291], ["N", 0.6667, 0.6667, 0.2291], ["N", 0.8333, 1.0, 0.2291], ["N", 0.6667, 0.1667, 0.2291], ["N", 0.8333, 0.5, 0.2291], ["N", 0.0, 0.8333, 0.2291], ["N", 1.0, 0.3333, 0.2291], ["H", 0.3333, 1.0, 0.2503], ["H", 0.1667, 0.1667, 0.2503], ["H", 0.3333, 0.5, 0.2503], ["H", 0.5, 0.8333, 0.2503], ["H", 0.6667, 0.6667, 0.2503], ["H", 0.6667, 0.1667, 0.2503], ["H", 0.8333, 0.5, 0.2503], ["H", 0.0, 0.8333, 0.2503], ["H", 1.0, 0.3333, 0.2503], ["Nb", 0.4787, 0.8087, 0.9414], ["Ti", 0.1621, 0.552, 0.7679], ["O", 0.3173, 0.8234, 0.6611], ["O", 0.3216, 0.1607, 0.6215], ["Nb", 0.986, 0.8244, 0.8446], ["Ti", 0.4734, 0.8216, 0.6776], ["O", 0.0572, 0.1928, 0.8163], ["N", 0.9588, 0.2499, 0.7128], ["O", 0.6599, 0.1957, 0.9184], ["Ti", 0.3176, 0.3166, 0.6375], ["N", 0.0537, 0.5446, 0.7309], ["Ti", 0.8055, 0.3057, 0.9412], ["O", 0.3409, 0.6201, 0.758], ["O", 0.5726, 0.8057, 0.8463], ["O", 0.9532, 0.9574, 0.6194], ["O", 0.7852, 0.0027, 0.8086], ["O", 0.1367, 0.9767, 0.6645], ["O", 0.4876, 0.9553, 0.9623], ["Ti", 0.5163, 0.6536, 0.7743], ["O", 0.717, 0.5939, 0.8139], ["Nb", 0.0549, 0.7148, 0.74], ["O", 0.1194, 0.915, 0.8713], ["O", 0.0587, 0.915, 0.8102], ["O", 0.3037, 0.6691, 0.9628], ["O", 0.7682, 0.944, 0.7245], ["N", 0.4781, 0.4878, 0.6237], ["O", 0.8158, 0.8095, 0.8513], ["O", 0.7131, 0.7613, 0.7713], ["O", 0.4009, 0.9923, 0.885], ["Ti", 0.101, 0.0859, 0.7948], ["O", 0.8468, 0.4019, 0.6785], ["O", 0.6586, 0.3405, 0.7792], ["O", 0.8099, 0.6613, 0.6221], ["O", 0.4464, 0.6352, 0.9159], ["Nb", 0.326, 0.9913, 0.6435], ["O", 0.4266, 0.8369, 0.7145], ["N", 0.5313, 0.4924, 0.7614], ["O", 0.5543, 0.55, 0.8661], ["O", 0.3334, 0.3368, 0.9115], ["Ti", 0.9993, 0.4296, 0.6979], ["O", 0.0187, 0.0474, 0.9636], ["O", 0.2846, 0.2717, 0.6745], ["Ti", 0.7627, 0.9429, 0.7611], ["O", 0.7552, 0.1237, 0.7661], ["O", 0.6121, 0.7934, 0.9633], ["Ti", 0.8843, 0.7327, 0.928], ["O", 0.2762, 0.1954, 0.7813], ["O", 0.3091, 0.1718, 0.9609], ["O", 0.1561, 0.8422, 0.6211], ["O", 0.5979, 0.9234, 0.912], ["Ti", 0.9207, 0.1963, 0.7941], ["Nb", 0.4018, 0.5, 0.8908], ["Nb", 0.7045, 0.5301, 0.7781], ["O", 0.6389, 0.96, 0.6673], ["O", 0.0031, 0.5004, 0.9606], ["Nb", 0.8025, 0.4914, 0.6489], ["O", 0.8335, 0.6781, 0.9624], ["O", 0.1302, 0.8615, 0.7174], ["O", 0.2718, 0.4921, 0.8651], ["O", 0.7853, 0.1111, 0.6177], ["Ti", 0.0694, 0.2373, 0.7404], ["N", 0.0351, 0.7045, 0.911], ["O", 0.0416, 0.1679, 0.9175], ["Ti", 0.1685, 0.5512, 0.8447], ["O", 0.1767, 0.3149, 0.6206], ["O", 0.9957, 0.4285, 0.8584], ["Ti", 0.6275, 0.6763, 0.8385], ["O", 0.2004, 0.3502, 0.9631], ["O", 0.4896, 0.6163, 0.8097], ["O", 0.5499, 0.0447, 0.8118], ["O", 0.4995, 0.6755, 0.6708], ["O", 0.8728, 0.6403, 0.7582], ["O", 0.2943, 0.7706, 0.9177], ["Ti", 0.1361, 0.6727, 0.9431], ["Ti", 0.6501, 0.9807, 0.8322], ["O", 0.8581, 0.8779, 0.9206], ["Ti", 0.8138, 0.2936, 0.8492], ["Nb", 0.8814, 0.5356, 0.887], ["Ti", 0.5867, 0.0595, 0.8932], ["O", 0.1352, 0.5272, 0.6721], ["O", 0.66, 0.8106, 0.6211], ["Ti", 0.625, 0.1561, 0.782], ["O", 0.9885, 0.5247, 0.6216], ["N", 0.2044, 0.7551, 0.7662], ["Nb", 0.9705, 0.8383, 0.6476], ["O", 0.5503, 0.8513, 0.7694], ["O", 0.3916, 0.0963, 0.6752], ["O", 0.2754, 0.6443, 0.62], ["O", 0.9039, 0.4139, 0.9102], ["O", 0.1631, 0.5513, 0.8072], ["N", 0.6719, 0.5257, 0.6673], ["O", 0.8182, 0.8273, 0.6656], ["Ti", 0.3756, 0.3096, 0.752], ["O", 0.4716, 0.0452, 0.7585], ["O", 0.7636, 0.5836, 0.9052], ["Ti", 0.9036, 0.0458, 0.9369], ["Ti", 0.231, 0.8339, 0.8875], ["O", 0.9843, 0.6786, 0.6606], ["Ti", 0.7805, 0.987, 0.6405], ["Ti", 0.9072, 0.07, 0.6987], ["O", 0.1392, 0.8049, 0.9637], ["Ti", 0.25, 0.1202, 0.6946], ["O", 0.2264, 0.7233, 0.8595], ["O", 0.3667, 0.1948, 0.7247], ["O", 0.2554, 0.3577, 0.7379], ["Ti", 0.1488, 0.6413, 0.6431], ["O", 0.8351, 0.1632, 0.9585], ["O", 0.6941, 0.36, 0.6218], ["Nb", 0.3986, 0.8554, 0.7516], ["O", 0.9287, 0.1053, 0.663], ["O", 0.9527, 0.6455, 0.8513], ["N", 0.9706, 0.0773, 0.7677], ["O", 0.468, 0.0177, 0.62], ["Nb", 0.6167, 0.6339, 0.6468], ["O", 0.8178, 0.2713, 0.8115], ["O", 0.7347, 0.3856, 0.8635], ["N", 0.7143, 0.1092, 0.8626], ["Ti", 0.2103, 0.2301, 0.9408], ["O", 0.708, 0.3471, 0.964], ["O", 0.0739, 0.0935, 0.7128], ["O", 0.0433, 0.3462, 0.7696]]}, "structure_after_r2scan": {"lattice_angstrom": [[9.567, 5.524, 0.0], [-9.567, 5.524, 0.0], [0.0, 0.0, 48.14]], "sites_fractional": [["Ga", 0.9991, 0.5007, 0.5836], ["Ga", 0.1657, 0.8311, 0.5818], ["Ga", 0.997, 0.9955, 0.5819], ["Ga", 0.1674, 0.3309, 0.5835], ["Ga", 0.3298, 0.6634, 0.5823], ["Ga", 0.3328, 0.1633, 0.5819], ["Ga", 0.498, 0.4978, 0.5842], ["Ga", 0.667, 0.8292, 0.5828], ["Ga", 0.5006, 0.0006, 0.5819], ["Ga", 0.6699, 0.3343, 0.5846], ["Ga", 0.8313, 0.6636, 0.5831], ["Ga", 0.8311, 0.1617, 0.5819], ["N", 0.1647, 0.6652, 0.5687], ["N", 0.3319, 0.9977, 0.5688], ["N", 0.165, 0.1628, 0.5695], ["N", 0.3326, 0.4982, 0.5695], ["N", 0.4999, 0.8318, 0.5704], ["N", 0.5012, 0.3315, 0.5704], ["N", 0.6646, 0.662, 0.5695], ["N", 0.8316, 0.9955, 0.5684], ["N", 0.6669, 0.1678, 0.5696], ["N", 0.8333, 0.4993, 0.5695], ["N", 0.9983, 0.829, 0.5693], ["N", 0.0001, 0.3324, 0.571], ["Ga", 0.1661, 0.6664, 0.5288], ["Ga", 0.3329, 0.9997, 0.5286], ["Ga", 0.1663, 0.1662, 0.529], ["Ga", 0.3336, 0.4997, 0.5292], ["Ga", 0.5002, 0.8331, 0.5293], ["Ga", 0.501, 0.3337, 0.5296], ["Ga", 0.6664, 0.6657, 0.5292], ["Ga", 0.833, 0.9991, 0.5286], ["Ga", 0.6668, 0.1677, 0.5291], ["Ga", 0.8333, 0.5, 0.5293], ["Ga", 0.9995, 0.8324, 0.5289], ["Ga", 0.0005, 0.3338, 0.5296], ["N", 0.0, 0.5, 0.5156], ["N", 0.1667, 0.8333, 0.5156], ["N", 0.0, 0.0, 0.5156], ["N", 0.1667, 0.3333, 0.5156], ["N", 0.3333, 0.6667, 0.5156], ["N", 0.3333, 0.1667, 0.5156], ["N", 0.5, 0.5, 0.5156], ["N", 0.6667, 0.8333, 0.5156], ["N", 0.5, 0.0, 0.5156], ["N", 0.6667, 0.3333, 0.5156], ["N", 0.8333, 0.6667, 0.5156], ["N", 0.8333, 0.1667, 0.5156], ["Ga", 0.0, 0.5, 0.4749], ["Ga", 0.1667, 0.8333, 0.4749], ["Ga", 0.0, 0.0, 0.4749], ["Ga", 0.1667, 0.3333, 0.4749], ["Ga", 0.3333, 0.6667, 0.4749], ["Ga", 0.3333, 0.1667, 0.4749], ["Ga", 0.5, 0.5, 0.4749], ["Ga", 0.6667, 0.8333, 0.4749], ["Ga", 0.5, 0.0, 0.4749], ["Ga", 0.6667, 0.3333, 0.4749], ["Ga", 0.8333, 0.6667, 0.4749], ["Ga", 0.8333, 0.1667, 0.4749], ["N", 0.1667, 0.6667, 0.4616], ["N", 0.3333, 1.0, 0.4616], ["N", 0.1667, 0.1667, 0.4616], ["N", 0.3333, 0.5, 0.4616], ["N", 0.5, 0.8333, 0.4616], ["N", 0.5, 0.3333, 0.4616], ["N", 0.6667, 0.6667, 0.4616], ["N", 0.8333, 1.0, 0.4616], ["N", 0.6667, 0.1667, 0.4616], ["N", 0.8333, 0.5, 0.4616], ["N", 0.0, 0.8333, 0.4616], ["N", 1.0, 0.3333, 0.4616], ["Ga", 0.1667, 0.6667, 0.421], ["Ga", 0.3333, 1.0, 0.421], ["Ga", 0.1667, 0.1667, 0.421], ["Ga", 0.3333, 0.5, 0.421], ["Ga", 0.5, 0.8333, 0.421], ["Ga", 0.5, 0.3333, 0.421], ["Ga", 0.6667, 0.6667, 0.421], ["Ga", 0.8333, 1.0, 0.421], ["Ga", 0.6667, 0.1667, 0.421], ["Ga", 0.8333, 0.5, 0.421], ["Ga", 0.0, 0.8333, 0.421], ["Ga", 1.0, 0.3333, 0.421], ["N", 0.0, 0.5, 0.4077], ["N", 0.1667, 0.8333, 0.4077], ["N", 0.0, 0.0, 0.4077], ["N", 0.1667, 0.3333, 0.4077], ["N", 0.3333, 0.6667, 0.4077], ["N", 0.3333, 0.1667, 0.4077], ["N", 0.5, 0.5, 0.4077], ["N", 0.6667, 0.8333, 0.4077], ["N", 0.5, 0.0, 0.4077], ["N", 0.6667, 0.3333, 0.4077], ["N", 0.8333, 0.6667, 0.4077], ["N", 0.8333, 0.1667, 0.4077], ["Ga", 0.0, 0.5, 0.367], ["Ga", 0.1667, 0.8333, 0.367], ["Ga", 0.0, 0.0, 0.367], ["Ga", 0.1667, 0.3333, 0.367], ["Ga", 0.3333, 0.6667, 0.367], ["Ga", 0.3333, 0.1667, 0.367], ["Ga", 0.5, 0.5, 0.367], ["Ga", 0.6667, 0.8333, 0.367], ["Ga", 0.5, 0.0, 0.367], ["Ga", 0.6667, 0.3333, 0.367], ["Ga", 0.8333, 0.6667, 0.367], ["Ga", 0.8333, 0.1667, 0.367], ["N", 0.1667, 0.6667, 0.3537], ["N", 0.3333, 1.0, 0.3537], ["N", 0.1667, 0.1667, 0.3537], ["N", 0.3333, 0.5, 0.3537], ["N", 0.5, 0.8333, 0.3537], ["N", 0.5, 0.3333, 0.3537], ["N", 0.6667, 0.6667, 0.3537], ["N", 0.8333, 1.0, 0.3537], ["N", 0.6667, 0.1667, 0.3537], ["N", 0.8333, 0.5, 0.3537], ["N", 0.0, 0.8333, 0.3537], ["N", 1.0, 0.3333, 0.3537], ["H", 0.3333, 1.0, 0.3325], ["H", 0.1667, 0.1667, 0.3325], ["H", 0.3333, 0.5, 0.3325], ["H", 0.5, 0.8333, 0.3325], ["H", 0.6667, 0.6667, 0.3325], ["H", 0.6667, 0.1667, 0.3325], ["H", 0.8333, 0.5, 0.3325], ["H", 0.0, 0.8333, 0.3325], ["H", 1.0, 0.3333, 0.3325], ["Ga", 0.0022, 0.5043, 0.9992], ["Ga", 0.1665, 0.8349, 0.0016], ["Ga", 0.9968, 0.0008, 0.0014], ["Ga", 0.1673, 0.3357, 0.9993], ["Ga", 0.3323, 0.6702, 0.9999], ["Ga", 0.3273, 0.166, 0.9969], ["Ga", 0.5008, 0.5016, 0.006], ["Ga", 0.6625, 0.8322, 0.0008], ["Ga", 0.5005, 0.0004, 0.9998], ["Ga", 0.6741, 0.3373, 0.9999], ["Ga", 0.8376, 0.6695, 0.9993], ["Ga", 0.8346, 0.1675, 0.9979], ["N", 0.1669, 0.6676, 0.0142], ["N", 0.335, 0.0054, 0.0123], ["N", 0.1658, 0.1688, 0.0132], ["N", 0.3344, 0.5034, 0.0134], ["N", 0.4978, 0.8337, 0.0144], ["N", 0.5004, 0.3321, 0.0115], ["N", 0.6692, 0.6677, 0.0134], ["N", 0.8281, 0.0004, 0.0134], ["N", 0.6682, 0.1672, 0.0126], ["N", 0.8371, 0.505, 0.0138], ["N", 0.0002, 0.8363, 0.0139], ["N", 0.0003, 0.3348, 0.0124], ["Ga", 0.1663, 0.6662, 0.0541], ["Ga", 0.334, 0.0011, 0.0533], ["Ga", 0.1669, 0.1671, 0.0536], ["Ga", 0.3317, 0.5007, 0.0544], ["Ga", 0.4993, 0.8334, 0.0541], ["Ga", 0.4999, 0.331, 0.0537], ["Ga", 0.669, 0.6684, 0.0545], ["Ga", 0.8325, 0.0009, 0.0538], ["Ga", 0.6674, 0.1661, 0.0533], ["Ga", 0.8347, 0.5012, 0.0538], ["Ga", 1.0, 0.8336, 0.0541], ["Ga", 0.9995, 0.3334, 0.0532], ["N", 0.0, 0.5, 0.0672], ["N", 0.1667, 0.8333, 0.0672], ["N", 0.0, 0.0, 0.0672], ["N", 0.1667, 0.3333, 0.0672], ["N", 0.3333, 0.6667, 0.0672], ["N", 0.3333, 0.1667, 0.0672], ["N", 0.5, 0.5, 0.0672], ["N", 0.6667, 0.8333, 0.0672], ["N", 0.5, 0.0, 0.0672], ["N", 0.6667, 0.3333, 0.0672], ["N", 0.8333, 0.6667, 0.0672], ["N", 0.8333, 0.1667, 0.0672], ["Ga", 0.0, 0.5, 0.1079], ["Ga", 0.1667, 0.8333, 0.1079], ["Ga", 0.0, 0.0, 0.1079], ["Ga", 0.1667, 0.3333, 0.1079], ["Ga", 0.3333, 0.6667, 0.1079], ["Ga", 0.3333, 0.1667, 0.1079], ["Ga", 0.5, 0.5, 0.1079], ["Ga", 0.6667, 0.8333, 0.1079], ["Ga", 0.5, 0.0, 0.1079], ["Ga", 0.6667, 0.3333, 0.1079], ["Ga", 0.8333, 0.6667, 0.1079], ["Ga", 0.8333, 0.1667, 0.1079], ["N", 0.1667, 0.6667, 0.1212], ["N", 0.3333, 1.0, 0.1212], ["N", 0.1667, 0.1667, 0.1212], ["N", 0.3333, 0.5, 0.1212], ["N", 0.5, 0.8333, 0.1212], ["N", 0.5, 0.3333, 0.1212], ["N", 0.6667, 0.6667, 0.1212], ["N", 0.8333, 1.0, 0.1212], ["N", 0.6667, 0.1667, 0.1212], ["N", 0.8333, 0.5, 0.1212], ["N", 0.0, 0.8333, 0.1212], ["N", 1.0, 0.3333, 0.1212], ["Ga", 0.1667, 0.6667, 0.1618], ["Ga", 0.3333, 1.0, 0.1618], ["Ga", 0.1667, 0.1667, 0.1618], ["Ga", 0.3333, 0.5, 0.1618], ["Ga", 0.5, 0.8333, 0.1618], ["Ga", 0.5, 0.3333, 0.1618], ["Ga", 0.6667, 0.6667, 0.1618], ["Ga", 0.8333, 1.0, 0.1618], ["Ga", 0.6667, 0.1667, 0.1618], ["Ga", 0.8333, 0.5, 0.1618], ["Ga", 0.0, 0.8333, 0.1618], ["Ga", 1.0, 0.3333, 0.1618], ["N", 0.0, 0.5, 0.1751], ["N", 0.1667, 0.8333, 0.1751], ["N", 0.0, 0.0, 0.1751], ["N", 0.1667, 0.3333, 0.1751], ["N", 0.3333, 0.6667, 0.1751], ["N", 0.3333, 0.1667, 0.1751], ["N", 0.5, 0.5, 0.1751], ["N", 0.6667, 0.8333, 0.1751], ["N", 0.5, 0.0, 0.1751], ["N", 0.6667, 0.3333, 0.1751], ["N", 0.8333, 0.6667, 0.1751], ["N", 0.8333, 0.1667, 0.1751], ["Ga", 0.0, 0.5, 0.2158], ["Ga", 0.1667, 0.8333, 0.2158], ["Ga", 0.0, 0.0, 0.2158], ["Ga", 0.1667, 0.3333, 0.2158], ["Ga", 0.3333, 0.6667, 0.2158], ["Ga", 0.3333, 0.1667, 0.2158], ["Ga", 0.5, 0.5, 0.2158], ["Ga", 0.6667, 0.8333, 0.2158], ["Ga", 0.5, 0.0, 0.2158], ["Ga", 0.6667, 0.3333, 0.2158], ["Ga", 0.8333, 0.6667, 0.2158], ["Ga", 0.8333, 0.1667, 0.2158], ["N", 0.1667, 0.6667, 0.2291], ["N", 0.3333, 1.0, 0.2291], ["N", 0.1667, 0.1667, 0.2291], ["N", 0.3333, 0.5, 0.2291], ["N", 0.5, 0.8333, 0.2291], ["N", 0.5, 0.3333, 0.2291], ["N", 0.6667, 0.6667, 0.2291], ["N", 0.8333, 1.0, 0.2291], ["N", 0.6667, 0.1667, 0.2291], ["N", 0.8333, 0.5, 0.2291], ["N", 0.0, 0.8333, 0.2291], ["N", 1.0, 0.3333, 0.2291], ["H", 0.3333, 1.0, 0.2503], ["H", 0.1667, 0.1667, 0.2503], ["H", 0.3333, 0.5, 0.2503], ["H", 0.5, 0.8333, 0.2503], ["H", 0.6667, 0.6667, 0.2503], ["H", 0.6667, 0.1667, 0.2503], ["H", 0.8333, 0.5, 0.2503], ["H", 0.0, 0.8333, 0.2503], ["H", 1.0, 0.3333, 0.2503], ["Nb", 0.5028, 0.8329, 0.9407], ["Ti", 0.2105, 0.5924, 0.7671], ["O", 0.3316, 0.8262, 0.6611], ["O", 0.3347, 0.1602, 0.6213], ["Nb", 0.0331, 0.8593, 0.8457], ["Ti", 0.4891, 0.8235, 0.677], ["O", 0.1129, 0.2369, 0.8161], ["N", 0.014, 0.2868, 0.7133], ["O", 0.705, 0.2308, 0.9157], ["Ti", 0.3329, 0.3166, 0.6381], ["N", 0.1021, 0.5867, 0.7305], ["Ti", 0.8412, 0.3315, 0.942], ["O", 0.3894, 0.6562, 0.7583], ["O", 0.6203, 0.8389, 0.8439], ["O", 0.9697, 0.9612, 0.6195], ["O", 0.8399, 0.0375, 0.8072], ["O", 0.1562, 0.9809, 0.6643], ["O", 0.5056, 0.9744, 0.9621], ["Ti", 0.5655, 0.6847, 0.7735], ["O", 0.7682, 0.6285, 0.8134], ["Nb", 0.1142, 0.7632, 0.7388], ["O", 0.1664, 0.9502, 0.8732], ["O", 0.111, 0.9561, 0.8121], ["O", 0.3248, 0.684, 0.9619], ["O", 0.8171, 0.9775, 0.7265], ["N", 0.4943, 0.4885, 0.6239], ["O", 0.8619, 0.8437, 0.8506], ["O", 0.7649, 0.7925, 0.7724], ["O", 0.4554, 0.0187, 0.8846], ["Ti", 0.1563, 0.1271, 0.7954], ["O", 0.874, 0.415, 0.6797], ["O", 0.7265, 0.3883, 0.7773], ["O", 0.8252, 0.6612, 0.6223], ["O", 0.4799, 0.6755, 0.9123], ["Nb", 0.3409, 0.995, 0.6434], ["O", 0.4683, 0.8608, 0.7146], ["N", 0.5882, 0.529, 0.7598], ["O", 0.5965, 0.5825, 0.8655], ["O", 0.3614, 0.374, 0.91], ["Ti", 0.0328, 0.457, 0.6986], ["O", 0.9633, 0.998, 0.9644], ["O", 0.3073, 0.2682, 0.6746], ["Ti", 0.8169, 0.9767, 0.7635], ["O", 0.8142, 0.1645, 0.7658], ["O", 0.6196, 0.7998, 0.9636], ["Ti", 0.9018, 0.7403, 0.9276], ["O", 0.327, 0.2368, 0.7795], ["O", 0.3022, 0.1748, 0.9594], ["O", 0.1682, 0.8402, 0.6211], ["O", 0.6612, 0.9642, 0.9166], ["Ti", 0.9809, 0.2414, 0.793], ["Nb", 0.4408, 0.5363, 0.8884], ["Nb", 0.7646, 0.5761, 0.7768], ["O", 0.6487, 0.9614, 0.6656], ["O", 0.0185, 0.5142, 0.9608], ["Nb", 0.8199, 0.4934, 0.6493], ["O", 0.8426, 0.6799, 0.9618], ["O", 0.1969, 0.9166, 0.7162], ["O", 0.3156, 0.5277, 0.8618], ["O", 0.8074, 0.1135, 0.6185], ["Ti", 0.1306, 0.2727, 0.7396], ["N", 0.0611, 0.7253, 0.9114], ["O", 0.0584, 0.1613, 0.9199], ["Ti", 0.209, 0.5909, 0.8438], ["O", 0.1923, 0.3163, 0.6209], ["O", 0.041, 0.4659, 0.8593], ["Ti", 0.6754, 0.7073, 0.8371], ["O", 0.2033, 0.359, 0.9621], ["O", 0.5357, 0.6428, 0.8087], ["O", 0.6102, 0.087, 0.8109], ["O", 0.5166, 0.6776, 0.6711], ["O", 0.9361, 0.6927, 0.7576], ["O", 0.3234, 0.8002, 0.9186], ["Ti", 0.157, 0.6896, 0.9426], ["Ti", 0.7051, 0.0158, 0.8309], ["O", 0.8685, 0.8766, 0.9158], ["Ti", 0.8622, 0.323, 0.849], ["Nb", 0.9246, 0.5573, 0.8869], ["Ti", 0.6417, 0.0872, 0.8933], ["O", 0.1618, 0.5419, 0.6718], ["O", 0.6761, 0.8122, 0.6211], ["Ti", 0.6864, 0.2008, 0.7811], ["O", 0.003, 0.5293, 0.6216], ["N", 0.2582, 0.798, 0.7653], ["Nb", 0.9893, 0.8432, 0.6475], ["O", 0.6043, 0.8852, 0.7696], ["O", 0.4178, 0.0971, 0.6751], ["O", 0.2907, 0.6503, 0.6195], ["O", 0.9497, 0.4376, 0.9101], ["O", 0.2006, 0.5909, 0.8067], ["N", 0.6887, 0.5263, 0.6677], ["O", 0.832, 0.8251, 0.6647], ["Ti", 0.4307, 0.3447, 0.75], ["O", 0.5352, 0.0854, 0.7573], ["O", 0.7928, 0.5889, 0.905], ["Ti", 0.8958, 0.0324, 0.9345], ["Ti", 0.2789, 0.8736, 0.8872], ["O", 0.0012, 0.684, 0.6612], ["Ti", 0.7971, 0.9864, 0.6412], ["Ti", 0.951, 0.1011, 0.7008], ["O", 0.156, 0.8168, 0.9639], ["Ti", 0.2847, 0.1214, 0.6965], ["O", 0.273, 0.7626, 0.8593], ["O", 0.4124, 0.2194, 0.724], ["O", 0.3148, 0.3966, 0.7355], ["Ti", 0.166, 0.6504, 0.6423], ["O", 0.8539, 0.1815, 0.9586], ["O", 0.7094, 0.3615, 0.6222], ["Nb", 0.4553, 0.894, 0.7514], ["O", 0.9441, 0.1018, 0.6647], ["O", 0.9972, 0.6795, 0.852], ["N", 0.0281, 0.115, 0.7681], ["O", 0.4788, 0.016, 0.6195], ["Nb", 0.6339, 0.6347, 0.6473], ["O", 0.8739, 0.3083, 0.8113], ["O", 0.7784, 0.4107, 0.8621], ["N", 0.7689, 0.1373, 0.8628], ["Ti", 0.2325, 0.2583, 0.9375], ["O", 0.7265, 0.3551, 0.9637], ["O", 0.1156, 0.12, 0.7147], ["O", 0.1029, 0.386, 0.7684]]}, "definitions": "The barrier for holes is the channel's valence edge less the insulator's, and that for electrons is the insulator's conduction edge less the channel's. By our own rule, the glass's valence edge passes over one filled level for every 20 anions, which in oxides usually puts it 0.2 to 0.7 eV under the highest, and with nitrogen can put it further. Its conduction edge passes over up to as many empty levels that are spread over fewer than ten atoms.", "run_times": ["r²SCAN and HSE06 on the channel's crystal (4 atoms): 11 s on 16 vCPUs (Intel Xeon).", "melt, quench and vibrations of the glass with PET-MAD, 6 runs (101 atoms): 1,855 to 2,249 s each on 4 vCPUs (AMD EPYC).", "r²SCAN relaxation of the glass in the DFT code, 6 runs (101 atoms): 320 to 1,122 s each on 16 vCPUs (Intel Xeon).", "levels of the glass in the DFT code, once with HSE06 and twice with dielectric-dependent PBE0, 6 runs (101 atoms): 328 to 439 s each on 16 vCPUs (Intel Xeon).", "melt and quench of the insulator on the channel with PET-MAD, 10 runs (289 atoms): 892 to 1,860 s each on 16 vCPUs (AMD EPYC, Intel Xeon).", "r²SCAN relaxation of the stack in the DFT code, 10 runs (379 atoms): 463 to 1,381 s each on 16 vCPUs (Intel Xeon)."]}